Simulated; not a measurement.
{"material": "amorphous Ge₁₈Ga₁₄Se₆₈", "nominal_atomic_percent": {"Ga": 14.0, "Ge": 18.0, "Se": 68.0}, "how_its_cells_were_made": "A learned potential (a NEP) cooled 6 melts of about 100 atoms (starting temperature 1200 K) at 0.7 K/ps, under 0.3 GPa, and another, PET-MAD, annealed them. VASP, in r²SCAN+rVV10 without spin, then relaxed each glass's atoms and volume at 0 K. The melts were cooled under a load, which was chosen to bring six trial glasses near their measured densities. So fast a quench leaves more disorder than a real glass has, and the composition may really crystallise or unmix.", "cell": "Number 4 of 6. One cell's values scatter about the glass's.", "atoms_in_the_cell": {"Ga": 14, "Ge": 18, "Se": 68}, "structure": {"method": "A learned potential's quench, last relaxed in r²SCAN+rVV10 by our DFT code.", "cubic_cell_side_angstrom": 14.461, "positions_angstrom": {"Ga": [[3.0, 12.64, 13.3], [6.02, 10.1, 7.45], [3.43, 6.29, 13.78], [8.77, 4.16, 0.86], [0.58, 3.92, 8.15], [7.53, 1.72, 12.79], [7.98, 1.24, 2.25], [5.41, 8.39, 10.68], [7.83, 9.68, 13.2], [5.35, 14.12, 1.03], [9.54, 2.5, 8.4], [2.9, 9.66, 9.35], [0.03, 13.99, 4.25], [2.43, 5.96, 10.69]], "Ge": [[11.42, 5.24, 8.56], [7.93, 12.31, 3.39], [5.34, 9.75, 4.0], [8.54, 7.12, 7.55], [14.32, 0.53, 7.71], [2.11, 9.36, 12.43], [7.73, 11.2, 10.5], [0.5, 11.53, 7.21], [3.89, 1.76, 13.03], [12.33, 4.93, 0.39], [14.43, 8.29, 5.4], [2.24, 1.92, 5.48], [6.87, 4.29, 6.95], [10.37, 7.71, 14.39], [12.91, 7.35, 2.88], [3.37, 7.41, 3.92], [9.77, 14.05, 10.36], [11.06, 13.62, 3.14]], "Se": [[5.65, 3.1, 12.3], [7.4, 2.12, 7.39], [7.77, 8.75, 10.77], [1.86, 2.67, 12.15], [6.34, 14.15, 3.36], [4.14, 10.28, 11.52], [4.87, 4.57, 5.71], [1.1, 11.99, 5.01], [4.53, 2.39, 4.93], [3.36, 9.45, 2.74], [1.24, 8.19, 10.46], [8.27, 6.44, 13.95], [10.65, 7.47, 8.42], [9.97, 11.69, 9.96], [12.38, 12.98, 12.95], [5.64, 7.48, 4.67], [4.3, 12.02, 0.65], [4.62, 8.27, 8.37], [11.85, 6.45, 13.09], [4.54, 5.26, 1.13], [9.71, 12.23, 1.84], [2.85, 5.41, 2.74], [13.33, 1.36, 0.54], [1.49, 4.96, 12.76], [1.81, 0.88, 3.42], [1.0, 11.39, 12.8], [2.09, 7.39, 5.95], [10.77, 4.58, 2.07], [7.18, 10.24, 2.61], [12.85, 3.1, 13.44], [13.66, 5.84, 8.65], [14.25, 9.28, 3.27], [13.47, 12.91, 8.44], [2.5, 11.75, 8.47], [12.78, 6.6, 5.14], [10.18, 9.8, 13.39], [6.7, 8.11, 0.13], [9.32, 3.23, 13.23], [11.03, 12.65, 5.37], [0.74, 3.72, 5.72], [8.71, 12.61, 5.65], [10.73, 0.11, 12.49], [13.23, 13.31, 2.3], [3.5, 14.28, 11.69], [7.06, 11.85, 12.64], [10.29, 3.96, 10.14], [7.58, 0.09, 0.11], [13.1, 0.9, 5.67], [10.64, 4.03, 6.47], [8.11, 9.21, 6.62], [10.62, 0.39, 8.3], [7.05, 5.77, 8.8], [7.16, 3.46, 2.41], [4.69, 6.33, 11.66], [8.85, 5.37, 5.68], [5.06, 11.35, 5.66], [3.76, 1.43, 0.87], [7.65, 0.56, 10.66], [14.15, 5.78, 1.59], [14.17, 0.04, 13.24], [13.75, 9.5, 7.33], [2.76, 4.66, 8.81], [1.96, 8.07, 14.32], [13.74, 2.2, 9.2], [10.84, 8.27, 2.18], [2.22, 0.51, 7.39], [10.18, 1.32, 3.22], [6.14, 11.94, 8.97]]}}, "density": {"method": "The volume that VASP's r²SCAN+rVV10 gave after the learned potential's quench.", "known_error": "It was about 4% under the measured density in 32 chalcogenide glasses and films.", "g_per_cm3": 4.2}, "thermal_conductivity": {"method": "Calculated by the harmonic theory of Allen and Feldman, in r²SCAN+rVV10 without spin, by our plane-wave PAW DFT code. That relaxed the cell's atoms again at its volume, to 0.003 eV/Å, and found its force constants by perturbation theory, at 420 eV and Γ. They were interpolated to 4×4×4 wavevectors. The long-ranged forces of the Born charges are left out in this cell, where the filled and empty levels at that k-point, which may be a defect's, lie within 0.5 eV, and the levels there are smeared by 0.05 eV. A mode's diffusivity sums its couplings to the others by the heat flux, and we gave that sum's delta function a Gaussian's standard deviation of 0.41 meV, which is four spacings of the lower half of the modes. The modes have Bose–Einstein statistics, and the structure is frozen at every temperature. Anharmonicity, the long free paths of sound waves, any electrons' heat and a film's interfaces are left out.", "known_error": "It usually reads low, and it failed its check on changes. For about 35 chalcogenide glasses and films at room temperature, it gave a median of about 0.75 of the measured value, and 0.6 to 1.15 for eight in ten. Most bulk selenides read about 0.7, as did Ge₂Sb₂Te₅, the best-measured film, while one laboratory's films and two Te-rich glasses mostly read high. It followed the changes among bulk Ge–Ga–Se glasses, but among like tellurides it did worse than assuming none. Other temperatures are unchecked, and many such glasses soften or crystallise below 600 K.", "at_300_k_w_per_m_k": 0.15, "along_x_y_and_z_at_300_k_w_per_m_k": [0.142, 0.189, 0.12], "by_temperature_w_per_m_k": {"100 K": 0.134, "150 K": 0.143, "200 K": 0.147, "250 K": 0.149, "300 K": 0.15, "400 K": 0.152, "500 K": 0.152, "600 K": 0.153}}, "run_times": ["r²SCAN+rVV10 relaxation, perturbation theory and Allen–Feldman sums in our DFT code (100 atoms): 3,201 s on 16 vCPUs (AMD EPYC)."]}